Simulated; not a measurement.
{"step": "Si• + H₂ → Si–H + H", "site": "a dangling bond on Si, backed by three C", "place": "0.7 Å into the 4H-SiC from interface 1, the Si face, (0001), of 4H-SiC under SiO₂", "stack": "SiO₂ on the polar faces of 4H-SiC (model 2)", "series": ["the step X• + H₂ → X–H + H (X is the site's own atom), at the dangling bonds in a stack of SiO₂ on the polar faces of 4H-SiC (model 2)"], "model": "The clean cell has 280 atoms and is 11.1 × 11.1 Å in the plane. It repeats 15 Å of 4H-SiC and 11 Å of amorphous SiO₂, with no vacuum. In the plane the 4H-SiC has r²SCAN's lattice constant (a = 3.078 Å). The film is one small, fully bonded network of about 2.3 g/cm³, which stands in for the glass. Interface 1 has 11 Si–O bonds to the film, with one C adatom on three Si. Interface 2 has six C–Si and three C–O bonds to the film. The cell is one of 48 networks that were annealed by switching bonds under a model of springs, with eight H atoms on chosen sorts of site. The learned potential PET-MAD relaxed the lowest, and r²SCAN chose among eight for a low energy, a clean gap, a small field in the channel and a usual density. The cell was aged until 47 anneals and pushes with PET-MAD proposed nothing that r²SCAN put 0.01 eV lower. r²SCAN then relaxed its atoms and its period. A real interface has many local structures, and this is only one. The disorder of so small a cell leaves a built-in field of about 0.6 V/nm in the film, in HSE06, which shifts its levels with depth.", "method": "Plane-wave PAW DFT in our DFT code, with waves that fade out about a cutoff of 510 eV and end at 561, the one k-point (¼, ¼, ¼) and 0.01 eV of Gaussian smearing. A model of springs sketched routes for this step, with its possible partners and the sides from which they meet. PET-MAD and another learned potential followed those, and proposed 2 routes. The meta-GGA r²SCAN took a single point at each one's top, and relaxed the ends of each, with all atoms free in a fixed lattice. It ran a climbing-image nudged elastic band of five inner images on 1 of them. The screened hybrid HSE06 then relaxed that route's ends and band again. The values in the double range-separated hybrid HISS and the long-range corrected hybrid LC-ωPBE are single points on HSE06's structures. The values in r²SCAN+rVV10 and the GGA RPBE are single points on r²SCAN's structures. The periodic images of each stage's fitted dipole are removed by this study's own model of layered dielectrics. Every functional's start, top and end were solved with a search for lower electronic states. This is one step at one site of one model, and another mechanism can be lower. The energies have no vibrations, tunnelling or temperature.", "known_errors": "Against 10 measured activation energies of H₂'s reaction with dangling bonds and of the H's loss, with zero-point terms, HSE06 was 0.35 eV off on average (16% of their size). That missed our marks, but beat predicting no change between like cases. The others' mean misses were: HISS 0.36 eV (17%), r²SCAN 0.39 eV (18%). At the Si and Ge of a channel, its barriers counted from H₂ in the gas were on average 0.33 eV too low (21%), and its energies to free an H atom 0.48 eV too high (18%). Some of the measured barriers count from H₂ dissolved in the oxide, which could move that first error by 0.1 eV (6%) either way. Those are all in Si, SiGe, SiC or SiO₂, and no other material's, passivant's or step's energy was checked. In 162 cases drawn at random, a wider search from another seed found a top over 0.1 eV lower in r²SCAN for 11, by up to 1.05 eV (65% of its barrier). In 124 cases, VASP's r²SCAN barrier on the same structures differed by 0.01 eV on average (0.9%). A site alone was relaxed once from the clean stack's structure, with no search for lower forms. ", "notes": ["In r²SCAN the end lies under 0.03 eV below the top, and so is hardly a minimum.", "In RPBE the top's final energy lies 0.02 eV under an end's, which stands for it."], "conventions": "The reaction energy is the end's less the start's. Each is this route's own local minimum, with the reactants or the products side by side, and their lowest form can lie well under it. Atoms keep their numbers in the clean stack, but for added ones and the site's own H, which follow those, and z runs across the layers. Each near atom is given in one periodic image, so a bond may cross the cell's edge. An IAO charge is an atom's charge in our DFT code's intrinsic atomic orbitals.", "bonds_in_HSE06": {"broken": ["H281–H282"], "formed": ["Si166–H281"]}, "barrier_eV": {"HSE06": 0.61, "HISS": 0.6, "LC-ωPBE": 0.56, "r²SCAN": 0.58, "r²SCAN+rVV10": 0.57, "RPBE": 0.7}, "reverse_barrier_eV": {"HSE06": 0.04, "HISS": 0.1, "LC-ωPBE": 0.11, "r²SCAN": 0.01, "r²SCAN+rVV10": 0.02, "RPBE": 0.0}, "reaction_energy_eV": {"HSE06": 0.57, "HISS": 0.51, "LC-ωPBE": 0.45, "r²SCAN": 0.56, "r²SCAN+rVV10": 0.55, "RPBE": 0.7}, "eV over the neutral dangling bond alone and H₂ in the gas": {"start": {"HSE06": 0.55, "HISS": 0.49, "LC-ωPBE": 0.55, "r²SCAN": 0.49, "r²SCAN+rVV10": 0.38, "RPBE": 0.89}, "top": {"HSE06": 1.16, "HISS": 1.09, "LC-ωPBE": 1.11, "r²SCAN": 1.06, "r²SCAN+rVV10": 0.95, "RPBE": 1.59}, "end": {"HSE06": 1.12, "HISS": 0.99, "LC-ωPBE": 1.0, "r²SCAN": 1.05, "r²SCAN+rVV10": 0.94, "RPBE": 1.59}}, "eV over the neutral passivated site alone and a free H atom": {"start": {"HSE06": -0.24, "HISS": -0.2, "LC-ωPBE": -0.13, "r²SCAN": -0.41, "r²SCAN+rVV10": -0.48, "RPBE": -0.18}, "top": {"HSE06": 0.37, "HISS": 0.4, "LC-ωPBE": 0.44, "r²SCAN": 0.17, "r²SCAN+rVV10": 0.09, "RPBE": 0.52}, "end": {"HSE06": 0.33, "HISS": 0.3, "LC-ωPBE": 0.33, "r²SCAN": 0.15, "r²SCAN+rVV10": 0.07, "RPBE": 0.52}}, "reaction_energy_between_the_separated_parts_eV": {"HSE06": 0.79, "HISS": 0.69, "LC-ωPBE": 0.67, "r²SCAN": 0.9, "r²SCAN+rVV10": 0.86, "RPBE": 1.07}, "agreement_of_the_functionals": {"spread_of_the_barrier": "0.14 eV, or 23% of HSE06's barrier", "all_give_the_reaction_energy_one_sign": true}, "paths": {"HSE06": {"distance_along_it_angstrom": [0.0, 0.3, 0.72, 1.07, 1.46, 1.9, 2.36], "uncorrected_energy_eV": [0.0, 0.03, 0.02, 0.09, 0.25, 0.61, 0.57], "lengths_angstrom": {"Si166–H281": [2.51, 2.66, 2.32, 2.11, 1.88, 1.52, 1.47], "H281–H282": [0.74, 0.74, 0.75, 0.76, 0.79, 1.31, 1.87]}}, "r²SCAN": {"distance_along_it_angstrom": [0.0, 0.31, 0.6, 0.87, 1.17, 1.48, 1.82], "uncorrected_energy_eV": [0.0, 0.02, 0.08, 0.18, 0.38, 0.58, 0.56], "lengths_angstrom": {"Si166–H281": [2.48, 2.28, 2.09, 1.93, 1.7, 1.52, 1.47], "H281–H282": [0.74, 0.75, 0.76, 0.78, 0.9, 1.33, 1.76]}}}, "hydrogen's_vibrations_in_r²SCAN": {"moving_atoms_with_all_others_held": ["H281", "H282"], "harmonic_modes_per_cm": {"start": [355, 431, 496, 599, 675, 4349], "top": ["640i", 475, 609, 673, 891, 1878], "end": [312, 443, 592, 745, 837, 2226], "H₂ in the gas": [4437]}, "zero_point_energy_to_add_eV": {"barrier": {"H": -0.148, "D": -0.104}, "top_over_H₂_in_the_gas": {"H": 0.01, "D": 0.0}, "reverse_barrier": {"H": -0.039, "D": -0.028}, "reaction_energy": {"H": -0.108, "D": -0.077}}}, "rates": {"about": "Estimates as (kT/h) exp(−barrier/kT), with any zero-point term above, and with no entropy or tunnelling. They are for atoms that already lie as at that end, so the supply of a reactant isn't in them. A barrier under 0.15 eV has none, nor has a path with no top between its ends, or an end that is held or that lies over a dip. The isotope ratio is from the harmonic partition functions of the modes above. An error of 0.1 eV is a factor of 18 at 125 °C, and of 6 at 400 °C.", "forward at 125 °C": {"log10_per_second": {"HSE06": 7.1, "HISS": 7.2, "LC-ωPBE": 7.7, "r²SCAN": 7.5, "r²SCAN+rVV10": 7.6, "RPBE": 5.9}, "spread_in_decades": 1.8, "rate_over_that_with_D_for_every_moving_H": 4.7}, "forward at 400 °C": {"log10_per_second": {"HSE06": 9.7, "HISS": 9.8, "LC-ωPBE": 10.1, "r²SCAN": 9.9, "r²SCAN+rVV10": 10.0, "RPBE": 9.0}, "spread_in_decades": 1.1, "rate_over_that_with_D_for_every_moving_H": 2.8}}, "electrons_in_HSE06": {"gap of 4H-SiC, eV": 3.13, "start": {"iao_charges": {"H281": -0.03, "H282": 0.02, "Si166": 0.77}, "hirshfeld_spins": {"Si166": 0.52}, "localised orbitals over the valence edge of 4H-SiC": [{"eV": 1.21, "spin": "up", "filling": 1.0, "largest_shares": {"Si166": 0.43, "H281": 0.09, "C157": 0.07, "C152": 0.07}}, {"eV": 3.4, "spin": "down", "filling": 0.0, "largest_shares": {"Si166": 0.25, "H281": 0.04}}]}, "top": {"iao_charges": {"H281": -0.1, "H282": -0.01, "Si166": 0.91}, "hirshfeld_spins": {"H282": 0.53, "Si166": 0.13}, "localised orbitals over the valence edge of 4H-SiC": [{"eV": 0.6, "spin": "up", "filling": 1.0, "largest_shares": {"H282": 0.46, "H281": 0.17, "Si166": 0.09}}]}, "end": {"iao_charges": {"H281": -0.11, "H282": 0.0, "Si166": 0.91}, "hirshfeld_spins": {"H282": 0.67}, "localised orbitals over the valence edge of 4H-SiC": [{"eV": -0.27, "spin": "up", "filling": 1.0, "largest_shares": {"H282": 0.44, "H281": 0.07}}]}}, "ends_in_HSE06": {"start": [{"atom": "H281", "bonds_angstrom": {"H282": 0.743}}, {"atom": "H282", "bonds_angstrom": {"H281": 0.743}}, {"atom": "Si166", "bonds_angstrom": {"C157": 1.882, "C151": 1.888, "C152": 1.89}, "bond_angles_degrees": [110.2, 112.1, 112.3]}], "end": [{"atom": "H281", "bonds_angstrom": {"Si166": 1.469}}, {"atom": "H282", "bonds_angstrom": {}}, {"atom": "Si166", "bonds_angstrom": {"H281": 1.469, "C157": 1.878, "C151": 1.881, "C152": 1.889}, "bond_angles_degrees": [105.7, 107.0, 109.6, 109.8, 112.2, 112.3]}]}, "near_atoms_in_HSE06_angstrom": {"start": {"H282": [-0.28, 0.41, 0.2], "H281": [-0.02, -0.25, 0.0], "O255": [-0.4, 2.29, -0.61], "O239": [1.85, -1.21, 0.87], "O252": [-0.93, -2.01, 1.29], "Si166": [0.49, -1.08, -2.32], "Si208": [2.49, 0.31, 0.81], "O256": [-2.5, -0.81, -0.59], "O270": [-0.33, 0.1, 2.7], "O234": [2.52, 0.98, -0.65], "O276": [1.7, 1.34, 1.77], "C151": [-0.82, 0.18, -2.8], "Si167": [-0.39, 1.95, -2.23], "Si201": [-2.18, -2.17, 0.28], "Si216": [-0.93, -1.35, 2.76], "Si190": [2.55, -2.55, 0.25], "Si169": [2.6, 1.11, -2.28], "C152": [2.21, -0.6, -2.93], "O233": [1.6, -3.59, -0.59], "C157": [0.06, -2.82, -2.9], "Si171": [1.41, -3.95, -2.23], "Si136": [-0.81, 0.16, -4.75], "Si137": [2.19, -0.59, -4.81], "Si142": [0.06, -2.81, -4.8]}, "top, those over 0.1 Å from the start": {"H282": [0.0, 0.0, 0.0], "H281": [0.39, -0.95, -0.82]}, "end, those over 0.1 Å from the start": {"H282": [-0.22, 0.23, 0.26], "H281": [0.45, -1.11, -0.86]}}, "run_times": ["r²SCAN relaxation in our DFT code (280 atoms): 42 s on 16 vCPUs (AMD EPYC).", "r²SCAN single point with a search for lower states in our DFT code, 5 runs (279 to 281 atoms): 101 to 227 s each on 16 vCPUs (AMD EPYC, Intel Xeon).", "sketches of the reaction's routes from a model of springs: 3 s on 2 vCPUs (AMD EPYC).", "searches for saddles and their ends with a learned potential, and not DFT (281 atoms): 18 s on one shared H100.", "r²SCAN single point in our DFT code, 2 runs (281 atoms): 56 to 103 s each on 16 vCPUs (AMD EPYC, Intel Xeon).", "r²SCAN relaxation of a reaction's end in our DFT code, 5 runs (279 to 281 atoms): 123 to 605 s each on 16 vCPUs (AMD EPYC, Intel Xeon).", "search of the reaction's routes with the learned potential PET-MAD (281 atoms): 975 s on 16 vCPUs (Intel Xeon).", "r²SCAN elastic band in our DFT code (281 atoms): 1,624 s on 16 vCPUs (AMD EPYC).", "HSE06 relaxation in our DFT code (280 atoms): 280 s on 16 vCPUs (AMD EPYC).", "HSE06 single point with a search for lower states in our DFT code (280 atoms): 37 s on one H200.", "HSE06 relaxation of a reaction's end in our DFT code, 3 runs (279 to 281 atoms): 347 to 422 s each on 16 vCPUs (AMD EPYC).", "HSE06 elastic band in our DFT code (281 atoms): 4,446 s on 32 vCPUs (AMD EPYC).", "HSE06 single point with a search for lower states in our DFT code, 4 runs (279 to 281 atoms): 492 to 1,943 s each on 32 vCPUs (AMD EPYC, AMD EPYC 9755, Intel Xeon).", "HISS single point with a search for lower states in our DFT code, 4 runs (279 to 281 atoms): 519 to 1,142 s each on 32 vCPUs (AMD EPYC, AMD EPYC 9755).", "HISS single point with a search for lower states in our DFT code (280 atoms): 70 s on one H200.", "RPBE single point with a search for lower states in our DFT code, 5 runs (279 to 281 atoms): 83 to 324 s each on 16 vCPUs (AMD EPYC, Intel Xeon).", "r²SCAN+rVV10 single point with a search for lower states in our DFT code, 5 runs (279 to 281 atoms): 80 to 280 s each on 16 vCPUs (AMD EPYC, Intel Xeon).", "LC-ωPBE single point with a search for lower states in our DFT code, 4 runs (279 to 281 atoms): 1,158 to 2,584 s each on 32 vCPUs (AMD EPYC, AMD EPYC 9755).", "LC-ωPBE single point with a search for lower states in our DFT code (280 atoms): 61 s on one H100.", "r²SCAN displacements of hydrogen in our DFT code, 3 runs (281 atoms): 489 to 759 s each on 16 vCPUs (AMD EPYC, Intel Xeon)."]}